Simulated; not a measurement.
{"formula": "FePd12In3", "space_group": "P4/mmm", "property": "orbital make-up of the electronic states", "method": {"name": "r²SCAN, with Löwdin's projections of the states", "program": "our DFT code", "known_error": "In our tests on 61 crystals, our DFT code and VASP agreed within 0.05 eV on a centre and 1 point on a share nine times in ten, but another choice of orbitals often changes a share by 10 to 60% of itself, and typically moves a centre by 0.1 eV, or by 0.3 for an early metal's d and 0.7 for a metal's p."}, "notes": ["Our DFT code projects the states on free atoms' orbitals, made orthogonal by Löwdin's method, and our own script averages over energy, so counts and shares are approximate.", "A shell's centre is the mean energy of the middle 80% of its filled states, over all its element's atoms, and its marks are the means around their 10% and 90% points. Its count includes its share of the bonds, so a formally empty shell has one too.", "Energies are from the Fermi level, and states are counted down to −12 eV, or −17 for In 5s and In 5p. A shell may have gaps between its marks, so its centre is a mean and needn't be a level. Weight in a distant band can pull a mark far out, and the centre too.", "Densities of states are of both spins, and are converged to about 5%, except beside narrow peaks and in dips. Those at the Fermi level are averaged over about 0.1 eV, so beside a steep edge they take in its tail.", "The rest of the states lies in shells that aren't named, such as most elements' outer s, or in no orbital, as between the atoms. Most metals' empty p shells aren't projected on, so their neighbours' counts and shares take in part of that weight.", "These states are calculated without spin–orbit coupling, which would split In 5p.", "The remaining notes are on the crystal's structure and ground state.", "r²SCAN puts the magnetic metals Cr, Fe and Co too low in energy beside many of their compounds, so one that has been made can seem unstable, most of all where that element is among its competing phases.", "r²SCAN can give a metal moments that are too large, or that the real one lacks, and can choose the wrong order."], "caution": "The crystal's structure or ground state is in some doubt; see the notes after the results.", "values": {"filled_shells": {"Fe 3d": {"electrons_per_atom": 6.3, "centre_eV": -3.99, "lower_mark_eV": -5.3, "upper_mark_eV": -1.2}, "Pd 4d": {"electrons_per_atom": 9.3, "centre_eV": -2.59, "lower_mark_eV": -4.5, "upper_mark_eV": -0.8}, "In 5s": {"electrons_per_atom": 1.1, "centre_eV": -5.96, "lower_mark_eV": -7.8, "upper_mark_eV": -0.6}, "In 5p": {"electrons_per_atom": 1.9, "centre_eV": -3.63, "lower_mark_eV": -5.7, "upper_mark_eV": -1.1}}, "states_at_the_fermi_level_per_eV_per_atom": 0.66, "mean_states_per_eV_per_atom_in_ranges_from_the_fermi_level": {"−1.5 to 0 eV": 1.29, "−0.3 to 0 eV": 0.93, "0 to 0.3 eV": 0.48, "0 to 1.5 eV": 0.41}, "shares_at_the_fermi_level_percent": {"Pd 4d": 71, "In 5s": 5, "Fe 3d": 5, "In 5p": 5, "the rest": 15}, "states_at_the_fermi_level_per_eV_per_atom_of_its_element": {"Fe 3d": 0.49, "Pd 4d": 0.62, "In 5s": 0.16, "In 5p": 0.16}}, "structure": {"cell": {"a": 3.977, "c": 15.768}, "sites": [["Fe", "1a", 0, 0, 0], ["Pd", "1c", 0.5, 0.5, 0], ["Pd", "1d", 0.5, 0.5, 0.5], ["Pd", "2h", 0.5, 0.5, 0.2435], ["Pd", "4i", 0, 0.5, 0.1159], ["Pd", "4i", 0, 0.5, 0.3719], ["In", "1b", 0, 0, 0.5], ["In", "2g", 0, 0, 0.2454]], "relaxed_in": "r²SCAN", "starting_structure": "a calculated one from the Alexandria database"}, "ground_state": {"method": "r²SCAN", "program": "our DFT code", "energy_above_hull_meV_per_atom": 24, "magnetic_order": "antiferromagnetic", "kind_of_order_is_decided_in_this_method": false}, "notes_on_the_results": {"notes": ["Within 1.5 eV of the Fermi level the density of states, per eV and atom and averaged over about 0.1 eV, is highest (2.55) at the lower end of that range. Within 1.5 eV of the Fermi level it is lowest (0.25) at +0.40 eV.", "The remaining notes are on the crystal's structure and ground state.", "The magnetic order is undecided, since the lowest states are too close to rank with confidence."]}, "run_times": {"this_property": ["Our DFT code, r²SCAN single point with density of states (32 atoms, 243 k-points, 867-point k-mesh for the density of states, spin-polarised): 5.3 min on 16 vCPUs (Intel Xeon)."]}}